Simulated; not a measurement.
{"formula": "ScNi7", "space_group": "P-6m2", "property": "magnetocrystalline anisotropy and orbital moments", "method": {"name": "r²SCAN with spin–orbit coupling, in the projected form, by second variation, summed by tetrahedra, without the spins' canting", "program": "dft", "known_error": "On 20 ferromagnetic metals in our tests, given their measured structures and orders, it had the measured easy direction for 16 and the anisotropy constant within a factor of two for 10, but another order can reverse its sign. r²SCAN has no unique form for spins that can tilt. On 60 random magnets with small cells, in the DFT code but with smearing, older PAW data and coarser k-meshes, the spin–orbit part in its multicollinear form, which we trust less, differed from the projected form's by a median of 21%, and had the other sign for 6."}, "notes": ["The anisotropy field is 2K/M, the magnetic hardness is √(K/μ₀M²), and the bound on the energy product is for a coercivity as large as that field.", "The anisotropy is for 0 K, and includes the dipolar energy. We haven't tested the orbital moments against measurements.", "An element's sites are numbered as they come in the structure.", "The remaining notes are on the crystal's structure and ground state.", "r²SCAN can give a metal moments that are too large, or that the real one lacks, and can choose the wrong order."], "values": {"anisotropy_constant_MJ_per_m3": 0.31, "anisotropy_energy_meV_per_magnetic_atom": 0.025, "easy_axis": "c", "direction_is_clear_of_the_k_point_error": true, "anisotropy_field_T": 1.7, "magnetic_hardness_parameter": 1.39, "bound_on_the_energy_product_kJ_per_m3": 40, "spin_magnetisation_T": 0.45, "orbital_moments_μB": {"spins along c": {"Sc": -0.004, "Ni1": 0.078, "Ni2": 0.031, "Ni3": 0.037}, "spins along a": {"Sc": -0.004, "Ni1": 0.069, "Ni2": 0.034, "Ni3": 0.038}}}, "structure": {"cell": {"a": 5.084, "c": 4.102}, "sites": [["Sc", "1a", 0, 0, 0], ["Ni", "1d", "1/3", "2/3", 0.5], ["Ni", "3j", 0.4979, 0.5021, 0], ["Ni", "3k", 0.8226, 0.1774, 0.5]], "relaxed_in": "r²SCAN", "starting_structure": "a calculated one from the Alexandria database"}, "ground_state": {"method": "r²SCAN", "program": "dft", "energy_above_hull_meV_per_atom": 106, "magnetic_order": "ferromagnetic"}, "notes_on_the_results": {"notes": ["Spin–orbit coupling is added to the collinear state by second variation. In r²SCAN the spin moments within atomic spheres are Sc −0.13, Ni1 0.76, Ni2 0.53, Ni3 0.60 μB.", "The easy axis is c. Spins at right angles to it, along a, cost 0.0252 meV per magnetic atom more, so K = 0.308 MJ/m³, to within about 0.064 from the k-points and how they are summed.", "In meV per magnetic atom, the energy along a less that along c is made of +0.0146 from spin–orbit coupling in second variation with smearing, +0.0105 from removing the smearing and +0.0001 from the dipolar fields between the atoms (without a sample's shape). Half the change in each element's spin–orbit energy is Sc −0.0003, Ni +0.0142. That splits what two elements cause together equally between them, and would add up to the first part if second order were exact. The shares leave out what removing the smearing adds, so they are at best a rough guide to which element causes the anisotropy.", "Orbital moments are means over a site's atoms, projected on orthogonalised (Löwdin) atomic orbitals, in second variation, and positive where parallel to the atom's spin.", "The dipolar part is summed over the spin density of the run without spin–orbit coupling. It leaves out each atom's field on itself, taking an atom to be all the points that lie nearest to it.", "In its projected form, r²SCAN sees the spin density only along the direction that is being tested, so a tilt of the spins away from that direction has no exchange field. Symmetry lets the spins cant when they lie along some of these directions. The projected form leaves out the energy of that canting, which can exceed the whole anisotropy, and reverse its sign.", "The finest k-mesh has 15,552 points. The directions' energies are summed on it by tetrahedra, which have no smearing but converge more slowly with the k-mesh. The density, the spin and orbital moments and the elements' shares have a Gaussian smearing of 0.1 eV. The PAW data and the cutoff, of 528 eV, are the defaults of the DFT code."]}, "run_times": {"this_property": ["r²SCAN single point (8 atoms, 576 k-points, spin-polarised): 37 s on 4 vCPUs (Intel Xeon).", "NumPy and SciPy, dipolar sum over the spin density: 4 s on 4 vCPUs (Intel Xeon).", "r²SCAN single point with force-theorem magnetic anisotropy, continued from the converged state, 2 runs (8 atoms, 576 k-points, spin-polarised): 4.2 min (4,608-point k-mesh for the non-self-consistent bands) and 9.0 min (15,552-point k-mesh for the non-self-consistent bands) on 4 vCPUs (Intel Xeon).", "Together these used 56 vCPU-minutes."]}}